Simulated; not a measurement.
{"property": "capture of carriers at a defect's level", "host": "wurtzite GaN", "formula": "GaN", "space_group": "P6_3mc", "defect": "As on a site of N next to a vacancy of Ga", "symbol": "As_N–v_Ga", "level": "(-2/-3)", "series": ["Capture at the levels of As_N–v_Ga in wurtzite GaN", "Capture at the (-2/-3) level of As_N in wurtzite GaN, alone and with a neighbouring defect", "Capture at the (-2/-3) level of v_Ga in wurtzite GaN, alone and with a neighbouring defect"], "method": "Every value is calculated by DFT, and not measured, in our plane-wave PAW DFT code. Each is under its method's name: the screened hybrid HSE06; DD-r²SCAN, which is r²SCAN with a share of 1/ε∞ = 0.184 of unscreened exact exchange; the middle-range hybrid HISS; or plain r²SCAN, whose gap is too narrow. The cell has 156 sites, on r²SCAN's lattice, with one mean-value k-point and smooth cutoffs centred on 480 eV (HSE06 and HISS) and 510 eV (DD-r²SCAN and r²SCAN). Each charge's start came from a search of many sites, shapes and spins in r²SCAN and HSE06, on an earlier build. HSE06 relaxed those starts. To find two states that a downhill path joins, one charge's structure is then given the other charge and relaxed. Each method relaxed both states at those spins, and followed each along the line through the minima, with closed shells kept unpolarised. Lower electronic states were searched for at both minima's structures, and not at the other points. The points take a looser SCF tolerance than the default, which moved a test's energy by under 0.2 meV. Where the carrier leaves its orbital on the defect, the difference of the two curves is extended as a straight line. Levels have Kumagai and Oba's correction (Phys. Rev. B 89, 195205), and count from that method's own band edges. The ions beyond the cell are added, as a second vibration that a point charge displaces, to the relaxation energies, Huang–Rhys factors, light, barriers and cross-sections. Cross-sections follow Alkauskas, Yan and Van de Walle (Phys. Rev. B 90, 075202), on each method's anharmonic curves. All take HSE06's electron–phonon coupling with the bands within 26 meV of the edge, uncorrected for the cell's charge, and a point charge's Sommerfeld factor at HSE06's harmonic mean mass. That analysis is by our own code. There is no spin–orbit coupling, dispersion term, vibrational entropy or narrowing of the gap by vibrations.", "lab_check": {"result": "This kind missed most of the marks that were set before it was compared with measurements. Only its levels passed. The figures are HSE06's, mostly for Si, Ge and GaN, and no gate oxide or silicon nitride was checked.", "levels": "Passed in HSE06 and DD-r²SCAN, and missed in the other two. 55 of 57 were found, and missed by 0.13 eV on average (10% of the gap), and by up to 0.67. DD-r²SCAN's missed by 0.13, HISS's by 0.18 and r²SCAN's by 0.28. Differences within a host missed by 0.14 eV, which is 90% of their mean size, though those over 0.2 eV had the right sign in 93% of pairs. The only three in oxides (Ga₂O₃ and ZnO) were all about 0.4 eV too shallow (34 to 71% of their depth). HSE06's gaps of GaN and AlN are 8% too narrow, and the other hybrids' 5 to 16% too wide. Oxides' gaps may be further off.", "relaxation_energies": "Missed. 20 were too large by 0.17 eV on average (53% of the measured mean), as an offset and not a factor, and the other hybrids' were larger still. In GaN about 0.07 eV of that comes from how the measured ones are defined. Changes within a host were good to 28%, and those over 0.1 eV had the right sign in 96% of pairs. Ten phonon energies were 37% too low, largely as they leave out the ions beyond the cell.", "light": "Missed. All 16 energies were too low, by 0.45 eV on average (17%; DD-r²SCAN's missed by 12% and HISS's by 11%) and by up to 1.3 in ZnO, though changes over 0.2 eV within a host all had the right sign. Ten widths in GaN were within 11% on average, but their order was unreliable.", "cross_sections": "Missed badly. 30 of 44 got a value. The 16 that release under three times their relaxation energy were off by a median factor of 10, and by up to 10⁵. The other 14 were off by a median factor of about 6,000, and by up to 10¹⁰ or more, nearly all too low, as were all 7 at attractive centres.", "barriers": "Missed. The cross-sections' own had a value for only 11, which missed by 0.02 eV on average, or as much as their size. Of the 16 classical barriers on the curves, 8 were under 0.1 eV, and the rest were 0.12 to 2.3 eV. So a high barrier or a small cross-section here doesn't show that the real capture is slow."}, "known_error": "A random sample, of 69 levels of 25 defects, was repeated in HSE06 in a cell about twice as large, at one k-point. In gaps over 2 eV the levels moved by 0.3% of the gap on average, the relaxation energies by 1.5% of their mean and the barriers by 5% of theirs. In narrower gaps those were 1.3%, 7% and 27%, the last mostly in a few cases. Cross-sections typically moved under twofold, but at worst by over 10⁵ (in Ge). By the later, fuller set of those repeats, about one in nine distances between the minima, and one in seven Huang–Rhys factors, moved by 10% or more. Searching 26 crossings in all coordinates changed their barriers by about 20% of their mean, and lowered 5 by over 0.1 eV. In a small cell, VASP's HSE06 repeated 172 sums of the two relaxation energies to 0.3% of their mean in the wider gaps, and to 0.5% in the narrower. In one more it ended in another electronic state, and was 55% higher. A barrier that rests on an extended curve is rough. Searching 61 defects again, with three times the random moves, found a lower state at 7 of their 183 stable charges (4%).", "definitions": "Q is the mass-weighted distance along the straight line from the higher charge's minimum (x = 0) to the lower's (x = 1). A charge's relaxation energy is its energy at the other's structure above its own minimum. Its phonon energy is from the cell's curvature along Q about that minimum, and its Huang–Rhys factor counts the phonons in its relaxation. A barrier on the curves is the least classical energy at which the two states meet, with the carrier at its band's edge. Tunnelling or a crossing off the line can make a real activation energy far lower, and a repulsive centre's field adds to it. Marcus's is (released − λ)²/4λ, for the mean relaxation energy λ, where the two are within twofold. A capture is inverted if it releases more than the final charge's relaxation energy. Light's energies are vertical ones, between the level and that band's edge. They're given where they lie in the gap and both charges keep the carrier on the defect, and don't show that it glows. A width is at half height, for a Gaussian. It takes one vibration along the line for all those in the cell, and so is narrower than they would give wherever soft and stiff ones both take part. A cross-section is for direct capture by many phonons alone, into one final structure, and is the coefficient over √(3kT/m), with the density-of-states mass. It leaves out capture through excited or hydrogen-like states, other vibrations, Auger capture and light, so a real one can be far larger. The carrier is taken to be in its band, though many oxides trap holes by themselves. A host's atom between the sites, with an empty site beside it, has sometimes just swung aside by about 1 Å, with its bonds whole. A small v is a vacancy.", "notes_with_values_in_HSE06_unless_they_name_another_method": ["Some of these results are doubtful; see the notes after them."], "band_gap_eV": {"HSE06": 3.21, "DD-r²SCAN": 3.69, "HISS": 4.06, "r²SCAN": 2.36}, "level_above_valence_band_eV": {"HSE06": 3.0, "DD-r²SCAN": 3.21, "HISS": 3.29, "r²SCAN": 2.53}, "distance_between_the_minima_u½Å": {"HSE06": 1.8, "DD-r²SCAN": 1.81, "HISS": 1.9, "r²SCAN": 1.63}, "longest_move_of_an_atom_Å": {"HSE06": 0.18, "DD-r²SCAN": 0.18, "HISS": 0.17, "r²SCAN": 0.16}, "part_of_each_relaxation_energy_from_ions_beyond_the_cell_eV": 0.14, "states": [{"charge": -2, "net_spin_μB": 1, "structure_in_HSE06": "One As lies 0.72 Å from a 4-fold site of N, with 3 Ga at 2.36 to 2.37 Å and 3 N at 2.77 Å. A 4-fold site of Ga is empty, 1.23 Å from the As.", "relaxation_energy_eV": {"HSE06": 0.49, "DD-r²SCAN": 0.5, "HISS": 0.56, "r²SCAN": 0.42}, "phonon_energy_meV": {"HSE06": 31, "DD-r²SCAN": 31, "HISS": 32, "r²SCAN": 31}, "Huang_Rhys_factor": {"HSE06": 13.0, "DD-r²SCAN": 13.0, "HISS": 14.0, "r²SCAN": 11.0}}, {"charge": -3, "net_spin_μB": 0, "structure_in_HSE06": "One As lies 0.72 Å from a 4-fold site of N, with 3 Ga at 2.32 to 2.33 Å and 3 N at 2.89 to 2.94 Å. A 4-fold site of Ga is empty, 1.22 Å from the As.", "relaxation_energy_eV": {"HSE06": 0.5, "DD-r²SCAN": 0.51, "HISS": 0.57, "r²SCAN": 0.43}, "phonon_energy_meV": {"HSE06": 30, "DD-r²SCAN": 30, "HISS": 31, "r²SCAN": 30}, "Huang_Rhys_factor": {"HSE06": 14.0, "DD-r²SCAN": 14.0, "HISS": 15.0, "r²SCAN": 11.0}}], "electron_capture": {"reaction": "As_N–v_Ga(-2) + e⁻ → As_N–v_Ga(-3)", "centre": "repulsive", "energy_released_eV": {"HSE06": 0.21, "DD-r²SCAN": 0.48, "HISS": 0.77, "r²SCAN": -0.17}, "barrier_on_the_curves_eV": {"HSE06": 0.04, "DD-r²SCAN": 0.0, "HISS": 0.02}, "Marcus's_barrier_eV": {"HSE06": 0.04, "DD-r²SCAN": 0.0, "HISS": 0.02, "r²SCAN": 0.21}, "emitted_light_eV": {"HISS": 0.19}, "absorbed_light_that_frees_the_carrier_eV": {"HSE06": 0.71, "DD-r²SCAN": 0.98, "HISS": 1.32, "r²SCAN": 0.26}, "direct_multiphonon_cross_section_at_300_K_cm²": {"HSE06": 2.3e-19, "DD-r²SCAN": 1.4e-18, "HISS": 1.1e-18, "r²SCAN": 6.2e-23}, "its_range_among_the_hybrids_in_decades": 0.8, "in_HSE06": {"coupling_eV_per_u½Å": 0.013, "coupling_taken_at": "As_N–v_Ga(-3)", "Sommerfeld_factor_at_300_K": 0.0017, "coefficient_at_300_K_cm³_per_s": 6e-12, "cross_section_cm²": {"150 K": 2.6e-20, "450 K": 6.2e-19}, "its_activation_energy_near_300_K_eV": 0.07}}, "hole_capture": {"reaction": "As_N–v_Ga(-3) + h⁺ → As_N–v_Ga(-2)", "centre": "attractive", "energy_released_eV": {"HSE06": 3.0, "DD-r²SCAN": 3.21, "HISS": 3.29, "r²SCAN": 2.53}, "barrier_rests_on_an_extended_curve_in": "HSE06, DD-r²SCAN, HISS and r²SCAN", "barrier_on_the_curves_eV": {"HSE06": "over 2.5", "DD-r²SCAN": "over 2.5", "HISS": "over 2.5", "r²SCAN": "over 2.5"}, "Marcus's_barrier_eV": {"HSE06": "over 2.5", "DD-r²SCAN": "over 2.5", "HISS": "over 2.5", "r²SCAN": "over 2.5"}, "emitted_light_eV": {"HSE06": 2.51, "DD-r²SCAN": 2.71, "HISS": 2.74, "r²SCAN": 2.11}, "its_width_at_0_K_eV": {"HSE06": 0.36, "DD-r²SCAN": 0.36, "HISS": 0.37, "r²SCAN": 0.34}, "absorbed_light_that_frees_the_carrier_eV": {"HISS": 3.87}, "doubts_on_the_cross_section": "In HSE06 the capture releases over three times its relaxation energy, where one vibration gives far too little, and other routes usually take over. The coupling along the line is very weak, as it is where symmetry forbids it, so other vibrations, or a band just past the edge, may carry the capture. An attractive centre often captures much faster through its hydrogen-like states.", "direct_multiphonon_cross_section_at_300_K_cm²": {"HSE06": "under 1e-24", "DD-r²SCAN": "under 1e-24", "HISS": "under 1e-24", "r²SCAN": "under 1e-24"}, "in_HSE06": {"coupling_eV_per_u½Å": 0.0014, "coupling_taken_at": "As_N–v_Ga(-2)", "Sommerfeld_factor_at_300_K": 35.0}}, "agreement_between_methods": {"the_level_lies": {"in the gap's upper half": "HSE06, DD-r²SCAN and HISS", "outside the gap": "r²SCAN"}, "the_lower_barrier_on_the_curves_is": {"the electron's": "HSE06, DD-r²SCAN, HISS and r²SCAN"}, "the_electron's_capture_is": {"not inverted": "HSE06, DD-r²SCAN and r²SCAN", "inverted": "HISS"}, "the_hole's_capture_is": {"inverted": "HSE06, DD-r²SCAN, HISS and r²SCAN"}, "range_of_λ_among_the_hybrids_as_percent_of_its_mean": 13}, "atoms_in_HSE06": {"orbital_that_takes_the_carrier": "By Löwdin's projections at x = 0.5 and one k-point, which can make like atoms differ, it has 35% on As1 (mostly p), 11% on N1 (mostly p), 10% on N3 (mostly p) and 10% on N2 (mostly p), and 4% on the half of the atoms that is furthest from the defect.", "bonds_and_near_distances_that_change_most_Å_from_-2_to_-3": ["N1–N3 3.481 → 3.709", "N2–N3 3.485 → 3.710", "N2–N1 3.475 → 3.659", "Ga5–N5 1.987 → 2.026", "Ga1–As1 2.358 → 2.323", "N4–Ga3 1.941 → 1.975", "Ga2–As1 2.358 → 2.324", "N1–Ga4 1.870 → 1.838", "Ga3–As1 2.366 → 2.335"], "shortest_distances_between_a_vacancy's_neighbours_Å": ["N–As 2.77 → 2.89 (3.18 in the perfect crystal)", "N–As 2.77 → 2.90 (3.18 in the perfect crystal)", "As–N 2.77 → 2.94 (3.18 in the perfect crystal)", "N–N 3.47 → 3.66 (3.18 in the perfect crystal)", "N–N 3.48 → 3.71 (3.18 in the perfect crystal)", "N–N 3.48 → 3.71 (3.18 in the perfect crystal)"], "columns": "atom | place at x = 0, in Å from the defect's middle | move to x = 1, in Å | moments at x = 0 and 1, in μB | Bader charges likewise", "nearest_atoms": ["As1 | 0.00 -0.58 -0.20 | 0.00 0.00 0.01 | 0.34 0.00 | -0.50 -0.66", "N1 | 1.74 1.56 -0.51 | 0.09 0.09 -0.02 | 0.11 0.00 | -1.62 -1.68", "N2 | -1.74 1.56 -0.51 | -0.09 0.08 -0.03 | 0.10 0.00 | -1.62 -1.68", "N3 | 0.00 0.54 2.33 | 0.00 0.03 0.18 | 0.11 0.00 | -1.62 -1.69", "Ga1 | -1.69 -2.14 0.28 | 0.06 -0.02 -0.04 | 0.05 0.00 | 1.41 1.34", "Ga2 | 1.69 -2.15 0.29 | -0.06 -0.02 -0.04 | 0.04 0.00 | 1.41 1.34", "Ga3 | 0.00 -1.16 -2.50 | 0.00 -0.05 0.06 | 0.04 0.00 | 1.41 1.34", "Ga4 | 1.58 3.29 0.19 | 0.02 0.03 0.00 | 0.01 0.00 | 1.69 1.69", "N4 | 0.00 0.67 -3.15 | 0.00 -0.02 0.02 | 0.00 0.00 | -1.69 -1.69", "Ga5 | 0.00 0.57 5.34 | 0.00 0.00 -0.06 | 0.00 0.00 | 1.69 1.69", "N5 | 0.00 0.58 7.32 | 0.00 0.00 -0.02 | 0.00 0.00 | -1.70 -1.70"]}, "curves_in_HSE06": {"columns": "x | Q in u½Å | the cell's energy in eV above its own minimum, of As_N–v_Ga(-2) | of As_N–v_Ga(-3). Brackets mark a point that the curve leaves out, as one charge's electrons are changing their state there or before it, and a dash one that wasn't obtained.", "points": ["-2.49 | -4.47 | 2.580 | (4.069)", "-1.84 | -3.31 | 1.404 | (2.833)", "-1.23 | -2.21 | 0.612 | 1.796", "-0.62 | -1.11 | 0.149 | 0.951", "0.00 | 0.00 | 0.000 | 0.360", "0.25 | 0.45 | 0.023 | 0.201", "0.50 | 0.90 | 0.091 | 0.088", "0.75 | 1.35 | 0.201 | 0.022", "1.00 | 1.80 | 0.351 | 0.000", "1.63 | 2.92 | 0.884 | 0.135", "2.33 | 4.18 | 1.713 | 0.593", "3.05 | 5.48 | (2.795) | 1.402", "3.80 | 6.82 | – | 2.627"]}, "host_crystal": {"primitive_cell_Å": ["3.1839 0.0000 0.0000", "-1.5920 2.7574 0.0000", "0.0000 0.0000 5.1846"], "supercell_matrix": [[3, -1, 1], [-2, -3, 2], [1, -2, -2]], "nearest_image_Å": 12.6, "means_over_directions_in_r²SCAN": {"optical_permittivity": 5.43, "static_permittivity": 9.95, "mean_longitudinal_optical_phonon_meV": 91}, "masses_of_one_band_and_valley_in_HSE06": {"electron": {"density_of_states": 0.2, "harmonic_mean": 0.2}, "hole": {"density_of_states": 1.4, "harmonic_mean": 0.51}}}, "notes_on_the_results": {"notes_with_values_in_HSE06_unless_they_name_another_method": ["In r²SCAN the level lies outside the gap, so one of the two charges would give up its carrier to a band."]}, "run_times": ["HSE06 relaxation and search for lower electronic states in our DFT code, 3 runs (155 atoms): 25 to 30 s each on one H200.", "HSE06 in our DFT code: both charges' relaxations, the points of both curves, and the searches for lower electronic states (155 atoms): 166 s on one H200.", "HSE06 relaxation of the perfect supercell, and band edges in the primitive cell, in our DFT code (156 atoms): 19 s on one H200.", "HSE06 electron–phonon couplings with the band edges in our DFT code (155 atoms): 121 s on one H200.", "DD-r²SCAN in our DFT code: both charges' relaxations, the points of both curves, and the searches for lower electronic states (155 atoms): 222 s on one H200.", "DD-r²SCAN relaxation of the perfect supercell, and band edges in the primitive cell, in our DFT code (156 atoms): 17 s on one H200.", "HISS in our DFT code: both charges' relaxations, the points of both curves, and the searches for lower electronic states (155 atoms): 241 s on one H200.", "HISS relaxation of the perfect supercell, and band edges in the primitive cell, in our DFT code (156 atoms): 28 s on one H200.", "r²SCAN in our DFT code: both charges' relaxations, the points of both curves, and the searches for lower electronic states (155 atoms): 420 s on 32 vCPUs (AMD EPYC).", "r²SCAN relaxation of the perfect supercell, and band edges in the primitive cell, in our DFT code (156 atoms): 12 s on one H200."]}